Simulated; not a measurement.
{"formula": "LaPdAg", "space_group": "P-62m", "property": "electric field gradients and quadrupole couplings", "method": {"name": "r²SCAN", "program": "our DFT code", "known_error": "In our tests on 74 crystals, 83 quadrupole couplings of various elements lay typically 10% from the measured ones, and within 25% four times in five, though small ones can be far off."}, "notes": ["The gradients are for atoms at rest. Vzz is the tensor's principal value of largest size. A coupling is the size of eQVzz/h, for the isotope's tabulated quadrupole moment Q (Stone, IAEA, INDC(NDS)-0833, 2021). A site's number counts its element's sites in the structure's order."], "caution": "Some of these results are doubtful; see the notes after them.", "structure": {"cell": {"a": 7.618, "c": 4.088}, "sites": [["La", "3f", 0.4001, 0, 0], ["Pd", "1a", 0, 0, 0], ["Pd", "2d", "1/3", "2/3", 0.5], ["Ag", "3g", 0.7519, 0, 0.5]], "relaxed_in": "r²SCAN", "starting_structure": "a calculated one from the Alexandria database"}, "values": {"sites": {"La": {"Vzz_1e21_V_per_m2": 3.07, "asymmetry": 0.09, "Vzz_axis": "at right angles to c", "isotope": "139La", "quadrupole_coupling_size_MHz": 15.3, "highest_NQR_line_MHz": 3.27}, "Pd1": {"Vzz_1e21_V_per_m2": -6.47, "asymmetry": 0.0, "isotope": "105Pd", "quadrupole_coupling_size_MHz": 103, "highest_NQR_line_MHz": 31.0}, "Pd2": {"Vzz_1e21_V_per_m2": 10.4, "asymmetry": 0.0, "isotope": "105Pd", "quadrupole_coupling_size_MHz": 167, "highest_NQR_line_MHz": 50.0}, "Ag": {"Vzz_1e21_V_per_m2": -5.38, "asymmetry": 0.38}}}, "ground_state": {"method": "r²SCAN", "program": "our DFT code", "energy_above_hull_meV_per_atom": 13, "magnetic_order": "none"}, "notes_on_the_results": {"notes": ["Among the atoms of La, Vzz lies along 3 different directions.", "The gradient at Pd1 and Pd2 is what is left of large parts that cancel. In our repeats of gradients over 0.3 × 10²¹ V/m² that passed our other checks, our DFT code's and VASP's sizes differed by over a quarter at 3 of 36 sites of Pd and 12 of 55 of Pt.", "At Pd1, Pd2 and Ag, a coarser mesh of k-points may change the gradient by up to a quarter, or by 0.04 × 10²¹ V/m² where it is small.", "The remaining notes are on the crystal's structure and ground state.", "The crystal lies 13 meV per atom above another structure of this formula, one built by analogy with a form of PrPdGa, in space group Pnma."]}, "run_times": {"this_property": ["Our DFT code, r²SCAN single point with electric field gradients (9 atoms, 2,420 k-points): 38 s on 16 vCPUs (AMD EPYC).", "Our DFT code, r²SCAN single point with electric field gradients (9 atoms, 1,296 k-points): 70 s on 4 vCPUs (AMD EPYC).", "Together these used 15 vCPU-minutes."]}}